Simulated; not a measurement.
{"formula": "AlOCl", "space_group": "Pmmn", "property": "phonon spectrum", "method": {"name": "harmonic phonons by finite displacements in r²SCAN+rVV10", "program": "The DFT code for the forces and phonopy 4.13 for the dynamical matrices, with our own scripts for the force constants, their interpolation and the sums", "known_error": "In our tests of r²SCAN on insulators without moments, the highest optical frequency at Γ, without any longitudinal shift, was typically 1.3% from the measured one (91 crystals) and the entropy at 298 K 1.2% (62), with nine in ten within about 6 and 4%, but one soft polar mode was 30% too low. Those tests had phonopy's usual interpolation, and not this one, which hasn't been tested against measurement. It's least sure for the softest sound waves, which it can make too stiff or too soft, and so for the displacements, above all in layers, chains or molecules."}, "notes": ["The force constants are from frozen waves at 14 distinct wavevectors, on a superlattice that is at least 14 Å across.", "The LO–TO splitting is from Born charges and ε∞ found by perturbation theory with r²SCAN.", "The sums over the modes are given whether or not the crystal survives to each temperature, and leave out anharmonicity and thermal expansion.", "An instability between the calculated wavevectors could be missed, as could a weak one to a uniform strain.", "The Debye temperature is that of a Debye spectrum with the same mean frequency, and can lie far from the usual one, which rests on the sound waves.", "Wavevectors q are in the reciprocal axes of the conventional cell.", "The remaining notes are on the crystal's structure and ground state.", "The gap in r²SCAN+rVV10 is typically 20 to 30% too narrow, by our tests."], "structure": {"origin_choice": 2, "cell": {"a": 3.142, "b": 3.612, "c": 7.787}, "sites": [["Al", "2a", 0.25, 0.25, 0.1056], ["O", "2b", 0.25, 0.75, 0.0496], ["Cl", "2b", 0.25, 0.75, 0.6797]], "relaxed_in": "r²SCAN+rVV10", "starting_structure": "a calculated one from the Materials Project"}, "values": {"has_imaginary_modes": false, "highest_frequency_cm-1": 822, "optical_frequencies_at_gamma_cm-1": [126, 147, 168, 230, 249, 330, 350, 392, 402, 440, 520, 542, 614, 641, 819], "frequencies_at_zone_boundary_cm-1": {"q = (0, 0, 1/2)": [31, 33, 50, 118, 138, 171, 234, 240, 329, 350, 402, 406, 440, 520, 542, 641, 733, 819], "q = (1/2, 0, 0)": [102, 102, 219, 219, 245, 245, 320, 320, 342, 342, 377, 377, 474, 474, 606, 606, 733, 733], "q = (1/2, 0, 1/2)": [102, 102, 218, 218, 242, 242, 320, 320, 345, 345, 376, 376, 475, 475, 606, 606, 733, 733], "q = (0, 1/2, 1/2)": [131, 131, 138, 138, 201, 201, 303, 303, 389, 389, 431, 431, 438, 438, 570, 570, 781, 781], "q = (0, 1/2, 0)": [138, 138, 139, 139, 196, 196, 303, 303, 388, 388, 431, 431, 438, 438, 572, 572, 780, 780], "q = (1/2, 1/2, 0)": [140, 140, 238, 238, 240, 240, 337, 337, 374, 374, 375, 375, 459, 459, 586, 586, 748, 748], "q = (1/2, 1/2, 1/2)": [140, 140, 237, 237, 240, 240, 337, 337, 374, 374, 378, 378, 459, 459, 583, 583, 748, 748]}, "dispersion_cm-1": {"(ζ, 0, 0)": {"ζ = 0": [0, 0, 0, 126, 147, 168, 234, 249, 330, 391, 402, 440, 520, 542, 607, 614, 641, 819], "ζ = 1/8*": [41, 72, 113, 122, 176, 187, 235, 263, 332, 397, 398, 438, 502, 516, 595, 626, 648, 813], "ζ = 1/4": [100, 105, 114, 200, 214, 239, 246, 291, 325, 382, 408, 424, 465, 485, 576, 638, 667, 795], "ζ = 3/8*": [105, 106, 164, 220, 256, 267, 271, 325, 332, 356, 356, 426, 462, 471, 584, 629, 697, 768], "ζ = 1/2": [102, 102, 219, 219, 245, 245, 320, 320, 342, 342, 377, 377, 474, 474, 606, 606, 733, 733]}, "(0, ζ, 0)": {"ζ = 0": [0, 0, 0, 126, 147, 178, 230, 249, 330, 350, 391, 402, 440, 520, 542, 614, 810, 819], "ζ = 1/8*": [29, 65, 91, 135, 147, 192, 239, 254, 328, 351, 382, 433, 445, 515, 524, 600, 812, 818], "ζ = 1/4*": [71, 110, 134, 147, 155, 219, 263, 291, 323, 360, 379, 447, 479, 497, 506, 575, 792, 822], "ζ = 3/8*": [113, 130, 143, 144, 175, 215, 288, 315, 359, 381, 389, 426, 470, 479, 535, 577, 773, 807], "ζ = 1/2": [138, 138, 139, 139, 196, 196, 303, 303, 388, 388, 431, 431, 438, 438, 572, 572, 780, 780]}, "(0, 0, ζ)": {"ζ = 0": [0, 0, 0, 126, 147, 168, 230, 249, 330, 350, 402, 403, 440, 520, 542, 641, 733, 819], "ζ = 1/8*": [11, 11, 18, 124, 145, 169, 230, 248, 330, 350, 402, 403, 440, 520, 542, 641, 733, 819], "ζ = 1/4*": [21, 22, 34, 122, 142, 170, 232, 245, 329, 350, 402, 404, 440, 520, 542, 641, 733, 819], "ζ = 3/8*": [28, 30, 46, 119, 139, 171, 233, 242, 329, 350, 402, 405, 440, 520, 541, 641, 733, 819], "ζ = 1/2": [31, 33, 50, 118, 138, 171, 234, 240, 329, 350, 402, 406, 440, 520, 542, 641, 733, 819]}}, "density_of_states": {"bin_width_cm-1": 50, "percent_of_modes": [1, 2, 12, 6, 12, 5, 10, 10, 10, 9, 5, 5, 1, 1, 2, 8, 1]}, "mean_frequency_cm-1": 376, "mean_frequency_by_element_cm-1": {"Al": 392, "O": 519, "Cl": 217}, "debye_temperature_of_the_mean_frequency_K": 721, "widest_gap_cm-1": 0, "zero_point_energy_meV_per_atom": 69.9, "vibrational_free_energy_meV_per_atom": {"50 K": 70, "100 K": 69, "200 K": 61, "298 K": 46, "600 K": -34, "1000 K": -196}, "vibrational_entropy_J_per_K_mol_atoms": {"50 K": 0.8, "100 K": 3.7, "200 K": 11.0, "298 K": 17.7, "600 K": 32.5, "1000 K": 44.6}, "isochoric_heat_capacity_J_per_K_mol_atoms": {"50 K": 2.1, "100 K": 6.8, "200 K": 14.5, "298 K": 18.7, "600 K": 23.0, "1000 K": 24.2}, "isochoric_specific_heat_at_298_K_J_per_g_K": 0.716, "mean_on_site_force_constant_N_per_m": {"Al": 283, "O": 286, "Cl": 119}, "rms_displacement_along_one_axis_at_298_K_Å": {"Al": 0.075, "O": 0.077, "Cl": 0.098}, "rms_displacement_along_one_axis_at_0_K_Å": {"Al": 0.045, "O": 0.051, "Cl": 0.053}, "rms_displacement_by_axis_at_298_K_Å": {"Al": {"a": 0.067, "b": 0.061, "c": 0.093}, "O": {"a": 0.072, "b": 0.06, "c": 0.094}, "Cl": {"a": 0.078, "b": 0.119, "c": 0.091}}}, "measured": ["Measured on AlOCl (phase not stated): heat capacity 13.6 cal/(mol K), or 18.97 J/(K·mol of atoms) (298 K).", "Measured on AlOCl (phase not stated): heat capacity 56.9 J/(mol K) (298 K).", "Measured on AlOCl (phase not stated): standard entropy 54.4 J/(mol K), or 18.1 J/(K·mol of atoms) (298 K).", "Measured on AlOCl (phase not stated): standard entropy 18.13 J/(K·mol of atoms) (298 K)."], "ground_state": {"method": "r²SCAN+rVV10", "program": "dft", "energy_above_hull_meV_per_atom": 5, "magnetic_order": "none"}, "notes_on_the_results": {"notes": ["For the interpolation, each force constant, apart from the dipoles' part, which is summed by Ewald's method, is shared among its pair's periodic images, with weights that fall as the seventh power of their distance, and the shares are then adjusted to meet Born and Huang's conditions of rotational invariance and zero stress. That leaves the modes at the superlattice's own wavevectors as they were calculated.", "The optical frequencies at Γ are without the shift of the longitudinal modes, which takes none above the highest.", "The zone's boundary is listed only where a wave doubles the cell. The softest mode there has 42% of its kinetic energy on Cl, 36% on Al and 21% on O, and moves the atoms mostly along b.", "The spectrum has no gap wider than 6 cm⁻¹.", "The dispersion's lines are in the reciprocal axes of the conventional cell, and run from Γ up to the wave that doubles the primitive cell. A point with * is interpolated, which is least sure for the lowest branches, and can make a real mode imaginary, or an imaginary one real. At ζ = 0 the longitudinal modes have their shift for that direction.", "The remaining notes are on the crystal's structure and ground state.", "An estimate puts this formula's other structure higher. It rests on a stored DFT result in the DFT code's r²SCAN, shifted by a fit to the scale of the DFT code's r²SCAN+rVV10. Only the shift depends on a structure that a learned potential relaxed."]}, "run_times": {"this_property": ["r²SCAN+rVV10 single point, 28 runs: from 4 s (6 atoms, 128 k-points) to 11 s (12 atoms, 64 k-points) on 4 vCPUs (AMD EPYC), summing to 3.4 min.", "r²SCAN+rVV10 single point, 32 runs: from 6 s (24 atoms, 32 k-points) to 20 s (48 atoms, 16 k-points) on 16 vCPUs (AMD EPYC), summing to 6.3 min.", "r²SCAN DFPT permittivity and Born charges with their ground state (6 atoms, 100 k-points, further k-points of its own for the field's response): 13 s on 4 vCPUs (AMD EPYC).", "phonopy, phonon spectrum and thermal properties from given force constants (6 atoms): 3 s on 4 vCPUs (AMD EPYC).", "phonopy, phonon spectrum and thermal properties from given force constants (6 atoms): 6 s on 1 vCPU (Intel Xeon).", "phonopy, phonon density of states from given force constants (6 atoms): 2 s on 1 vCPU (Intel Xeon).", "phonopy, phonon dispersion from given force constants (6 atoms): 1 s on 1 vCPU (Intel Xeon).", "Together these used 1.9 vCPU-hours."]}}